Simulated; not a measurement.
{"formula": "La", "space_group": "Im-3m", "property": "optical response and colour of a metal", "method": {"name": "r²SCAN", "program": "dft", "known_error": "In our tests on 21 metals, its reflectance near 633 nm missed the measured one by 4 percentage points in the median, but by 19 to 28 in copper, TiN and AuAl₂, and in an earlier test by 38 in VN."}, "notes": ["The spectrum is that of independent particles, without local fields or spin–orbit coupling. The free electrons' damping isn't calculated, but taken as 0.1 eV. The transitions between bands are smeared by 0.1 eV, and their lifetimes, which would smooth peaks and dips, are left out.", "A reflectance is a flat surface's at normal incidence, and the colour is that of its mirror reflection in daylight. They and ε are means over polarisations. The film is free-standing and has that mean ε, and the sunlight is AM1.5G. The sphere is far smaller than the wavelength, and a value for a range is a mean over photon energy. The dip is the lowest clear local minimum from 390 to 750 nm, and its place is only rough.", "These are the figures of the magnetic order that is given, and can change much with that order. The plasma energy and colour can be far off if the moments are false. r²SCAN misplaces the f levels of La, so the transitions from or to them are unreliable.", "The lowest plasmon is taken as the first energy at which ε₁ rises through zero with an ε₂ under 2, or under 5 if that zero is sharp. The strongest peak of energy loss can lie far higher. Over 8 eV ε₁ often grazes zero, so the plasmon can be many eV wide, and another zero could have counted. Its energy hasn't been tested against measurement."], "caution": "The crystal's structure or ground state is in some doubt; see the notes after the results.", "structure": {"cell": {"a": 4.246}, "sites": [["La", "2a", 0, 0, 0]], "relaxed_in": "r²SCAN", "starting_structure": "a calculated one from the Materials Project"}, "values": {"unscreened_plasma_energy_of_free_electrons_eV": 4.88, "lowest_plasmon_eV": 8.49, "interband_onset_eV": null, "reflectance_percent": {"450 nm": 76, "550 nm": 69, "633 nm": 67, "650 nm": 66}, "permittivity_at_633_nm": {"ε1": -12, "ε2": 22}, "dip_in_reflectance": {"wavelength_nm": 690, "reflectance_percent": 65}, "interband_ε2": {"0.5 eV": 92, "0.75 eV": 88, "1 eV": 42, "1.25 eV": 24, "1.5 eV": 21, "2 eV": 21, "3 eV": 4.9, "5 eV": 4.6}, "plasmonic_quality_−ε1/ε2_at_633_nm": 0.55, "colour_CIELAB": {"L*": 86, "a*": 3, "b*": -5, "C*": 5}, "sunlight_absorbed_by_an_opaque_piece_percent": 28, "daylight_through_a_10_nm_film_percent": 22, "absorption_of_a_small_sphere_in_water_um2_per_um3": {"400 to 700 nm": 14, "700 to 1350 nm": 4.3}, "mean_interband_ε2_from_800_to_2500_nm": 51}, "ground_state": {"method": "r²SCAN", "program": "dft", "energy_above_hull_meV_per_atom": 102, "magnetic_order": "ferromagnetic"}, "notes_on_the_results": {"notes": ["With the transitions between bands, the lowest plasmon lies at 8.49 eV, where the mean ε₁ rises through zero and ε₂, with the free electrons' part, is 0.60.", "Up to 8 eV, the mean ε₂ of the transitions between bands has local peaks of 94 at 0.6 eV, 6.3 at 4.8 eV and 3.5 at 6.2 eV. It is already over 1 at 0.3 eV, the lowest energy that is looked at, so no onset is given. A clear window, in which it stays under 1 just above the plasmon, is looked for only where the plasmon lies under 5 eV.", "Between 0.5 and 5 eV, a small sphere of it in water absorbs with its most prominent peak at 3.56 eV, where its cross-section for each volume is 102 μm² per μm³ and ε is −3.9 + 3.7i. The sphere's plasmon needs ε₁ near −3.5 and a small ε₂.", "The remaining notes are on the crystal's structure and ground state.", "Another structure of this formula, a measured one (COD 9008525) in space group P6_3/mmc, lies 102 meV per atom below the crystal.", "DFT often gives a metal weak moments that the real one lacks, so this one's may not be real."]}, "run_times": {"this_property": ["r²SCAN single point with independent-particle optics (1 atom, 18×18×18 k-mesh, 23 empty bands, spin-polarised): 65 s on 4 vCPUs (AMD EPYC)."]}}